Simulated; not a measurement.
{"formula": "Zr6GeAs3P2", "space_group": "C2/m", "property": "optical response and colour of a metal", "method": {"name": "r²SCAN", "program": "dft", "known_error": "In our tests on 21 metals, its reflectance near 633 nm missed the measured one by 4 percentage points in the median, but by 19 to 28 in copper, TiN and AuAl₂, and in an earlier test by 38 in VN."}, "notes": ["The spectrum is that of independent particles, without local fields or spin–orbit coupling. The free electrons' damping isn't calculated, but taken as 0.1 eV. The transitions between bands are smeared by 0.1 eV, and their lifetimes, which would smooth peaks and dips, are left out.", "A reflectance is a flat surface's at normal incidence, and the colour is that of its mirror reflection in daylight. They and ε are means over polarisations. The film is free-standing and has that mean ε, and the sunlight is AM1.5G. The sphere is far smaller than the wavelength, and a value for a range is a mean over photon energy.", "The lowest plasmon is taken as the first energy at which ε₁ rises through zero with an ε₂ under 2, or under 5 if that zero is sharp. The strongest peak of energy loss can lie far higher. Over 8 eV ε₁ often grazes zero, so the plasmon can be many eV wide, and another zero could have counted. Its energy hasn't been tested against measurement."], "values": {"unscreened_plasma_energy_of_free_electrons_eV": 3.47, "least_unscreened_plasma_energy_over_polarisations_eV": 2.59, "polarisation_of_plasmon_and_onset": "in the direction in which the crystal conducts best", "lowest_plasmon_eV": 18.45, "interband_onset_eV": null, "reflectance_percent": {"450 nm": 47, "550 nm": 44, "633 nm": 45, "650 nm": 46}, "permittivity_at_633_nm": {"ε1": 3.2, "ε2": 15}, "interband_ε2": {"0.5 eV": 84, "0.75 eV": 26, "1 eV": 20, "1.25 eV": 23, "1.5 eV": 19, "2 eV": 15, "3 eV": 12, "5 eV": 11}, "colour_CIELAB": {"L*": 73, "a*": 2, "b*": -1, "C*": 2}, "sunlight_absorbed_by_an_opaque_piece_percent": 47, "daylight_through_a_10_nm_film_percent": 30, "width_of_hyperbolic_range_eV": 0.0, "absorption_of_a_small_sphere_in_water_um2_per_um3": {"400 to 700 nm": 15, "700 to 1350 nm": 7.1}, "mean_interband_ε2_from_800_to_2500_nm": 28}, "structure": {"cell": {"a": 16.72, "b": 3.81, "c": 7.667, "beta": 103.9}, "sites": [["Zr", "4i", 0.1685, 0, 0.1011], ["Zr", "4i", 0.1727, 0, 0.5698], ["Zr", "4i", 0.4937, 0, 0.7478], ["Ge", "2a", 0, 0, 0], ["As", "2c", 0, 0, 0.5], ["As", "4i", 0.3358, 0, 0.1674], ["P", "4i", 0.3329, 0, 0.6668]], "relaxed_in": "r²SCAN", "starting_structure": "a calculated one from the Alexandria database"}, "ground_state": {"method": "r²SCAN", "program": "dft", "energy_above_hull_meV_per_atom": 62, "magnetic_order": "none"}, "notes_on_the_results": {"notes": ["The free electrons' plasma energy is 3.47 eV (4.4 along b, 3.2 at 27° from c and 2.6 at 13° from a). The plasmon is given for light polarised in the direction in which the crystal conducts best. That polarisation's ε₁ first rises through zero at 1.73 eV, but with an ε₂ of 13 that is too damped to count as a plasmon. The lowest zero that is sharp, or has little loss, is the plasmon at 18.45 eV.", "For light polarised in the direction in which the crystal conducts best, the ε₂ of the transitions between bands is already over 1 at 0.3 eV, the lowest energy that is looked at, so no onset is given. A clear window, in which it stays under 1 just above the plasmon, is looked for only where the plasmon lies under 5 eV.", "At 633 nm, depending on the polarisation, the reflectance runs from 42 to 51%, a contrast of 9 points.", "The absorption of a small sphere of it in water has no strong, clear peak between 0.5 and 5 eV, but rises to 46 μm² per μm³ by 5 eV. The sphere's plasmon needs ε₁ near −3.5 and a small ε₂.", "From 0.70 eV to 1.72 eV, ε₁ is negative for one polarisation and positive for another, and that is the widest of several such stretches. But to count as hyperbolic it has to be larger in size than ε₂ in both, and no such range is 0.05 eV wide. Within that stretch it comes nearest at 0.98 eV, where ε is −15 + 18i along b and 18 + 23i at 32° from c."]}, "run_times": {"this_property": ["r²SCAN single point with independent-particle optics (12 atoms, 288 k-points, 144-point k-mesh for the optics, 171 bands, k·p interpolation between the k-points): 68 s on 16 vCPUs (Intel Xeon)."]}}